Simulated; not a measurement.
{"formula": "Zr9S2", "space_group": "I4_1/amd", "property": "Bader charges", "method": {"name": "r²SCAN, with Bader's analysis of the density", "program": "our DFT code", "known_error": "In our tests on over 100 crystals, our DFT code's and VASP's mean charges of an element differed by 0.01 e in the median, and by about 0.3 e at most, in perchlorates, where our DFT code's match a calculation with all the electrons."}, "notes": ["Sites are numbered by element in the order of the structure's list, and are given only where an element's atoms differ by 0.05 e or more.", "A Bader charge is not an oxidation state: in a salt it's usually smaller, and in an alloy it also counts how the atoms share the space.", "Our own script averages the atoms' charges, and gives any maximum of the density on a bond between two like atoms of a non-metal or metalloid to those atoms.", "Electrons between the atoms, as in an electride, count as an atom's unless the density has a maximum there."], "values": {"mean_charges_e": {"Zr": 0.39, "S": -1.77}, "charges_of_unlike_sites_e": {"Zr1": 0.23, "Zr2": 0.3, "Zr3": 0.4, "Zr4": 0.58, "Zr5": 0.38}, "mean_basin_volumes_Å3": {"Zr": 21.1, "S": 20.6}}, "structure": {"origin_choice": 2, "cell": {"a": 9.814, "c": 19.215}, "sites": [["Zr", "8e", 0, 0.25, 0.0089], ["Zr", "16f", 0.1785, 0, 0], ["Zr", "16h", 0, 0.03, 0.8572], ["Zr", "16h", 0, 0.0782, 0.5702], ["Zr", "16h", 0, 0.1039, 0.3009], ["S", "16g", 0.2721, 0.5221, 0.875]], "relaxed_in": "r²SCAN", "starting_structure": "a measured one from the Crystallography Open Database"}, "ground_state": {"method": "r²SCAN", "program": "our DFT code", "energy_above_hull_meV_per_atom": 0, "magnetic_order": "none"}, "run_times": {"this_property": ["Our DFT code, r²SCAN single point with Bader charges (44 atoms, 5×5×5 k-mesh): 56 s on 16 vCPUs (AMD EPYC)."]}}